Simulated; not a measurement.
{"step": "Al(CH3CH(CH2)CH3)3F* → Al(CH3CH(CH2)CH3)2F* + CH3CH(CH2)CH3*", "abbreviations": {"CH3CH(CH2)CH3": "isobutyl, C4H9"}, "face": "RhAl(110)", "about": "Part of a network of reactions for the thermal atomic layer deposition of RhAl on itself. The slab was cut from the crystal at rev-vdW-DF2's lattice (a = 2.990 Å), and is 6.4 Å thick, with its lowest 50% of atoms held and Al and Rh outermost. In rev-vdW-DF2 it had the lowest surface energy of 8 endings of 5 low-index faces that aren't polar, each in its smallest cell, at chemical potentials midway between those of the film's equilibria with its two neighbouring solids. In rev-vdW-DF2's tests of this slab with Cl, CO and an adatom, a finer k-mesh than the energies' moved an energy of adsorption by up to 0.04 eV (2.3%), a wider cell (where the site was the same) by 0.009 eV (0.5%), and more held layers by 0.06 eV (3.7%), where the percentages are of those energies' mean size.", "method": "Plane-wave PAW DFT in our DFT code. rev-vdW-DF2 made the structures and vibrations, from starts that learned potentials proposed, and r²SCAN+rVV10, optB88-vdW and RPBE are single points on those structures. optB88-vdW is close kin to rev-vdW-DF2, so their agreement shows little, and RPBE has no dispersion, so it binds large fragments too weakly. A star marks what is adsorbed. Each fragment is alone in its cell on a clean face, where a film that grows is crowded and rough. Energies are electronic, with no zero-point energy unless they say so. The slab is Al56Rh56, with its lowest 56 atoms held, in a cell of 1.77 nm² by 27.5 Å, with a dipole correction. Its k-mesh is 2×2 shifted for structures and 2×2 shifted for energies, which are extrapolated from a Gaussian smearing of 0.2 eV. Each energy had a search for lower electronic states. rev-vdW-DF2's also tested for a magnet, and the other methods have spin only where it found one. Wavenumbers are with the slab held still, so by the reduced mass the stretch of a bond to one of its atoms is too low, by up to about half where that atom is much the lighter. Reactants and products are each at their lowest found, and apart, from runs that aren't among those timed here. Atoms count as bonded within 1.22 times the sum of their covalent radii plus 0.1 Å, and hollows of different stacking aren't told apart.", "search": "The learned potential PET-MAD began 18 scans and 40 guesses with the bonds half made, and refined the lowest, which it also tried at 24 other places. Another learned potential climbed from 32 copies of the lowest tops. DFT tried 5 of the lowest paths, and a lower one may exist. Moves between sites and conformers are taken to be faster than the step. One calculator jumped between all these structures, which is the likely cause of any warning on its trajectory's energy.", "known_errors": ["Against 15 barriers of small molecules on Ru, Rh, Ir and NiAl, derived from measurements (three are those of functionals that match molecular beams, one of them RPBE), the mean absolute error was 0.41 eV (46% of the mean size) in rev-vdW-DF2, 0.50 (55%) in r²SCAN+rVV10, 0.35 (39%) in optB88-vdW and 0.16 (18%) in RPBE. On average rev-vdW-DF2 put the 7 from the gas 0.56 eV (77%) too low, the 5 splittings on the surface 0.29 eV (31%) too low and the 3 recombinations 0.28 eV (22%) too high. In rev-vdW-DF2, 29 differences between them of over 0.2 eV (0.87 on average) were 58% off, and 86% had the right sign. So rev-vdW-DF2 missed our pass mark (0.2 eV and 25%, with differences under 50% off and 85% right in sign). RPBE met it. Trends between faces are barely tested. No measured case had a halogen, a precursor or a large ligand, or was on Mo or a silicide.", "In all 26 whole reactions that were checked against tabulated enthalpies (of metal halides, carbonyls and RuO₄), all four methods put the way from the gaseous precursor to the film too far uphill, by a mean 1.6 to 1.9 eV a molecule (47% to 57% of the mean size). Their spread doesn't show this error, and how it's shared among the steps is unknown.", "A random 162 steps were searched again on PET-MAD alone, about three times as hard and from another seed. In rev-vdW-DF2 its top was over 0.1 eV lower (about 14% of a typical barrier) in 24, and that much higher in 11. Only 10 of the lower ones were converged saddles that lead to the products, and those were at most 0.5 eV lower.", "As a test of the program alone, VASP made r²SCAN+rVV10 single points on the same structures for 1099 steps of smaller fragments without spin. Its barriers differed from our DFT code's by a mean 0.004 eV (0.6% of their mean size), and by at most 0.03."], "outcome": "The top is a saddle that was converged on DFT's forces, with a negative curvature along its mode. DFT relaxations from its two sides gave the structures before and after it. Those could stop at 0.05 eV/Å, so either may be a shelf and no true minimum.", "top_above_the_reactants_eV": {"rev-vdW-DF2": 0.67, "r²SCAN+rVV10": 0.73, "optB88-vdW": 0.73, "RPBE": 0.62, "range": "0.11 eV, 16% of their mean size (0.06 eV without RPBE)"}, "reaction_energy_eV": {"rev-vdW-DF2": -0.69, "r²SCAN+rVV10": -0.64, "optB88-vdW": -0.55, "RPBE": -0.68, "range": "0.14 eV, 22% of their mean size (0.14 eV without RPBE)", "signs": "agree"}, "rates": {"about": "By transition-state theory, at kT/h over the highest in free energy of the top and the two sides, with no tunnelling, diffusion or count of equivalent paths. Where two fragments meet, a constant is per site, and is to be multiplied by both coverages. The adsorbate's atoms vibrate harmonically on a rigid slab, with imaginary modes and those under 50 cm⁻¹ raised to that, which understates the entropy of what is loosely bound.", "°C": [200, 300, 400], "forward": {"rev-vdW-DF2_zero_point_change_to_the_top_eV": 0.03, "rev-vdW-DF2_prefactor_over_the_top_at_300_°C_per_s": "1.5e+13", "log10_rate_constant_per_s": {"rev-vdW-DF2": [5.7, 7.1, 8.0], "r²SCAN+rVV10": [5.0, 6.5, 7.5], "optB88-vdW": [5.1, 6.5, 7.6], "RPBE": [6.2, 7.5, 8.4], "range": [1.2, 1.0, 0.9], "range_without_RPBE": [0.7, 0.6, 0.5]}}, "backward": {"rev-vdW-DF2_zero_point_change_to_the_top_eV": 0.06, "rev-vdW-DF2_prefactor_over_the_top_at_300_°C_per_s": "1.1e+13", "log10_rate_constant_per_s": {"rev-vdW-DF2": [-2.1, 0.5, 2.4], "r²SCAN+rVV10": [-2.3, 0.4, 2.3], "optB88-vdW": [-1.2, 1.3, 3.0], "RPBE": [-1.5, 1.1, 2.9], "range": [1.1, 0.9, 0.7], "range_without_RPBE": [1.1, 0.9, 0.7]}}}, "in_rev-vdW-DF2": {"apart": {"Al(CH3CH(CH2)CH3)3F*": "H to 1 Rh; F to 1 Al", "Al(CH3CH(CH2)CH3)2F*": "Al to 1 Al and 1 Rh; F to 1 Al", "CH3CH(CH2)CH3*": "C to 1 Rh"}, "along_the_path": {"before": {"eV_against_the_top_on_the_structures_mesh": -0.49, "parting_Al1–C15_Å": 2.42, "bonded": "C to 1 Rh; F to 1 Al"}, "top": {"eV_against_the_top_on_the_structures_mesh": 0.0, "parting_Al1–C15_Å": 2.65, "bonded": "C to 1 Al; F to 1 Al"}, "after": {"eV_against_the_top_on_the_structures_mesh": -0.74, "parting_Al1–C15_Å": 3.35, "bonded": "Al to 2 Al and 1 Rh; C to 1 Rh; F to 1 Al"}}, "at_the_top": {"bonds_to_the_slab_Å": {"C15–Al(s)": [2.51], "F41–Al(s)": [1.96]}, "own_bonds_Å": {"Al1–C2": 1.97, "C2–C5": 1.54, "C5–C7": 1.53, "C5–C11": 1.53, "C15–C18": 1.54, "C18–C20": 1.52, "C18–C24": 1.53, "Al1–C28": 1.97, "C28–C31": 1.54, "C31–C33": 1.53, "C31–C37": 1.53, "Al1–F41": 1.77}, "bader_charge_e": -0.65, "bader_charges_e": {"Al1": 2.28, "C2": -0.69, "C5": 0.07, "C7": 0.01, "C11": 0.01, "C15": -0.41, "C18": 0.09, "C20": 0.01, "C24": 0.01, "C28": -0.7, "C31": 0.09, "C33": 0.01, "C37": 0.01, "F41": -0.96}, "work_function_eV": {"clean": 5.02, "with_it": 4.25}, "largest_move_of_a_slab_atom_Å": 0.12, "wavenumbers_cm-1": "66i 7i 44 49 52 58 61 77 83 88 101 113 117 123 129 150 157 177 194 222 237 239 243 252 269 278 287 327 338 360 366 384 401 414 475 487 533 596 638 644 665 676 770 795 802 895 895 903 916 931 938 941 944 953 962 993 1008 1022 1040 1055 1085 1142 1163 1164 1174 1174 1176 1189 1193 1275 1278 1294 1296 1298 1314 1316 1343 1344 1345 1360 1363 1364 1386 1389 1421 1423 1424 1424 1432 1434 1438 1442 1443 1445 1448 1452 2576 2670 2780 2805 2868 2880 2888 2889 2892 2908 2915 2923 2925 2926 2930 2964 2967 2970 2975 2980 2983 2983 2986 2994 2994 2996 3002", "structure_Å": "Al1 0.00 0.00 3.53; C2 -0.15 1.91 3.99; H3 -0.29 1.99 5.08; H4 0.81 2.43 3.78; C5 -1.29 2.66 3.28; H6 -1.16 2.52 2.17; C7 -2.66 2.09 3.66; H8 -3.47 2.64 3.15; H9 -2.77 1.03 3.37; H10 -2.83 2.18 4.74; C11 -1.23 4.16 3.55; H12 -1.35 4.37 4.62; H13 -0.26 4.58 3.23; H14 -2.03 4.70 3.01; C15 2.14 0.16 1.98; H16 1.45 1.03 2.08; H17 1.55 -0.80 1.98; C18 3.12 0.17 3.18; H19 2.48 0.20 4.10; C20 3.94 -1.10 3.30; H21 3.32 -2.01 3.20; H22 4.45 -1.14 4.28; H23 4.72 -1.14 2.52; C24 3.98 1.42 3.25; H25 4.54 1.46 4.20; H26 4.71 1.43 2.42; H27 3.38 2.34 3.17; C28 0.16 -1.45 4.85; H29 -0.46 -1.06 5.68; H30 1.19 -1.44 5.25; C31 -0.27 -2.90 4.55; H32 -0.23 -3.46 5.51; C33 0.69 -3.58 3.59; H34 0.40 -4.63 3.39; H35 1.73 -3.58 3.97; H36 0.69 -3.06 2.61; C37 -1.71 -2.99 4.04; H38 -2.04 -4.04 3.96; H39 -1.80 -2.55 3.03; H40 -2.41 -2.46 4.70; F41 -0.94 -0.39 2.08; Al(s) 1.46 1.43 -0.07; Al(s) -1.00 -0.35 0.12"}}, "notes": ["Whatever has over nine atoms other than H is in a wider cell than the rest. Each energy is taken against its own cell's clean slab."], "run_times": ["a search for a fragment's poses with the learned potential PET-MAD (153 atoms): 1,381 s on 16 vCPUs (AMD EPYC).", "a search for a step's saddles with the learned potential PET-MAD (153 atoms): 2,975 s on 16 vCPUs (AMD EPYC).", "rev-vdW-DF2 search for a saddle and its ends in our DFT code, with the learned potential PET-MAD choosing the steps, 2 runs (153 atoms): 1,377 to 4,159 s each on 16 vCPUs (AMD EPYC, Intel Xeon).", "rev-vdW-DF2 relaxation of a slab in our DFT code (112 atoms): 67 s on 16 vCPUs (AMD EPYC).", "rev-vdW-DF2 single point on a slab in our DFT code, with a search for lower electronic states, 3 runs (112 to 153 atoms): 45 to 658 s each on 16 vCPUs (AMD EPYC, Intel Xeon).", "r²SCAN+rVV10 single point on a slab in our DFT code, with a search for lower electronic states, 2 runs (112 to 153 atoms): 139 to 335 s each on 16 vCPUs (AMD EPYC, Intel Xeon).", "optB88-vdW single point on a slab in our DFT code, with a search for lower electronic states, 2 runs (112 to 153 atoms): 38 to 97 s each on 16 vCPUs (AMD EPYC).", "RPBE single point on a slab in our DFT code, with a search for lower electronic states, 2 runs (112 to 153 atoms): 48 to 163 s each on 16 vCPUs (AMD EPYC, Intel Xeon).", "searches for saddles and their ends with a learned potential, and not DFT (153 atoms): 27 s on one shared H100.", "rev-vdW-DF2 force constants of an adsorbate by finite differences in our DFT code, 7 runs (153 atoms): 1,174 to 4,377 s each on 16 vCPUs (AMD EPYC, Intel Xeon)."]}